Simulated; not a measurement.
{"formula": "Cs4GeTe6", "space_group": "P2_1/c", "property": "refractive index and optical absorption", "method": {"name": "r²SCAN+rVV10 by independent particles, moved to HSE06's gap, without excitons, local fields, phonons or spin–orbit coupling", "program": "dft", "known_error": "In our tests on 54 crystals with direct gaps over 1.2 eV, it missed the refractive index measured below the gap by 3% on average, while Abbe numbers were about a quarter too high, and absorption near the edge was often only half the measured."}, "notes": ["Local fields, which are strong in a molecule or a molecular ion, would lower the index most along its bonds, and can halve the birefringence. If p, d or f levels of Te form a band edge, spin–orbit coupling mixes them, which can brighten a weak or forbidden transition, though not one that parity forbids, and can shrink the spread between polarisations.", "The onsets share the error of HSE06's gap. In our tests on 150 semiconductors to which it gave 1 to 4 eV, HSE06 missed the measured gap by 0.3 eV on average, and was up to about 1 eV too narrow in ionic ones.", "Coordinates of k are in the reciprocal axes of the conventional cell.", "The remaining notes are on the crystal's structure and ground state.", "The gap in r²SCAN+rVV10 is typically 20 to 30% too narrow, by our tests."], "caution": "Some of these results are doubtful; see the notes after them.", "structure": {"cell": {"a": 7.861, "b": 13.988, "c": 17.822, "beta": 103.4}, "sites": [["Cs", "4e", 0.0183, 0.182, 0.3698], ["Cs", "4e", 0.1861, 0.6032, 0.4966], ["Cs", "4e", 0.3476, 0.0552, 0.7992], ["Cs", "4e", 0.4096, 0.5832, 0.9046], ["Ge", "4e", 0.2597, 0.1495, 0.1527], ["Te", "4e", 0.0224, 0.2217, 0.6648], ["Te", "4e", 0.0824, 0.0682, 0.5737], ["Te", "4e", 0.1433, 0.5048, 0.699], ["Te", "4e", 0.3414, 0.1595, 0.0216], ["Te", "4e", 0.4402, 0.7065, 0.2608], ["Te", "4e", 0.4887, 0.7052, 0.1123]], "relaxed_in": "r²SCAN+rVV10", "starting_structure": "a calculated one from the Materials Project"}, "values": {"refractive_index_at_long_wavelengths": 2.51, "electronic_permittivity": 6.33, "refractive_index_at_589_nm": 3.14, "refractive_index_at_589_nm_by_polarisation": {"nearly perpendicular to the bc plane": 2.76, "along b": 3.15, "at 5° from c": 3.49}, "birefringence_at_long_wavelengths": 0.494, "birefringence_at_589_nm": 0.733, "abbe_number": null, "onset_of_direct_absorption_at_1_per_μm_eV": 1.74, "onset_above_band_gap_eV": 0.07, "onset_of_direct_absorption_at_10_per_μm_eV": 2.08, "direct_absorption_at_589_nm_per_μm": 11, "efficiency_of_an_ideal_solar_cell_0.5_μm_thick_by_direct_absorption_percent": 26.9}, "ground_state": {"method": "r²SCAN+rVV10", "program": "dft", "energy_above_hull_meV_per_atom": 0, "magnetic_order": "none"}, "notes_on_the_results": {"notes": ["Every transition is moved up by 0.44 eV, which makes the least direct gap 1.68 eV, as in HSE06. That is also its band gap, to within 0.02 eV.", "The transition across r²SCAN+rVV10's least direct gap, at a point near k = (0.08, 0, −0.42), is weak: its Kane energy 2|p|²/m is 0.11 eV, as a mean over polarisations. The first transition at that point whose mean Kane energy is 1 eV or more lies 0.30 eV higher.", "Some polarisation reaches 1 per μm at 1.70 eV, and at 1.83 eV all of them do, a spread of 0.13 eV. The first polarisation lies at 24° from c and the last along b, 90° apart.", "Up to 9 eV, the mean ε₂, smoothed by 0.1 eV, has peaks of 5.4 at 2.5 eV, 4.9 at 3.4 eV, 5.3 at 4.4 eV and 6.5 at 6.0 eV.", "Light of 589 nm lies above the direct gap, so the index there is the real part of a complex one, which we haven't tested and which can change fast with the wavelength. The mean index doesn't rise from 656 nm to 486, where it is 3.18 and 2.73, so it has no Abbe number.", "Sunlight (AM1.5G) offers 23.3 mA/cm² above the band gap of 1.67 eV, of which a film 500 nm thick on a mirror, with no reflection at its front, absorbs 21.3. With only the radiative loss of a perfect absorber with that gap, a film's efficiency would be 26.9%.", "Spin–orbit coupling, which is left out, narrows the least direct gap by 0.08 eV, and may move the onsets by as much."]}, "run_times": {"this_property": ["HSE06 single point with band energies (44 atoms, 4 k-points, bands at 3 k-points): 2.5 min on 32 vCPUs (Intel Xeon).", "r²SCAN+rVV10 single point with independent-particle optics (44 atoms, 12 k-points, 6-point k-mesh for the optics, 604 bands, k·p interpolation between the k-points): 3.0 min on 16 vCPUs (Intel Xeon).", "r²SCAN+rVV10 single point with independent-particle optics (44 atoms, 12 k-points, 1 k-point for the optics, 79 empty bands): 73 s on 16 vCPUs (AMD EPYC).", "Together these used 2.5 vCPU-hours."]}}